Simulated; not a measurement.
{"formula": "Ni3IrCu2", "space_group": "Fddd", "property": "Bader charges", "method": {"name": "r²SCAN, with Bader's analysis of the density", "program": "our DFT code", "known_error": "In our tests on over 100 crystals, our DFT code's and VASP's mean charges of an element differed by 0.01 e in the median, and by about 0.3 e at most, in perchlorates, where our DFT code's match a calculation with all the electrons."}, "notes": ["A Bader charge is not an oxidation state: in a salt it's usually smaller, and in an alloy it also counts how the atoms share the space.", "Our own script averages the atoms' charges, and gives any maximum of the density on a bond between two like atoms of a non-metal or metalloid to those atoms.", "Electrons between the atoms, as in an electride, count as an atom's unless the density has a maximum there.", "The values leave out spin–orbit coupling.", "The remaining notes are on the crystal's structure and ground state.", "The magnetic orders were compared without spin–orbit coupling, which is strong on Ir, and can change which is lowest.", "r²SCAN can give a metal moments that are too large, or that the real one lacks, and can choose the wrong order."], "values": {"mean_charges_e": {"Ni": 0.11, "Ir": -0.59, "Cu": 0.12}, "mean_basin_volumes_Å3": {"Ni": 10.6, "Ir": 16.5, "Cu": 10.5}}, "structure": {"origin_choice": 2, "cell": {"a": 5.07, "b": 7.215, "c": 15.138}, "sites": [["Ni", "8a", 0.125, 0.125, 0.125], ["Ni", "16g", 0.125, 0.125, 0.4574], ["Ir", "8b", 0.125, 0.125, 0.625], ["Cu", "16g", 0.125, 0.125, 0.2897]], "relaxed_in": "r²SCAN", "starting_structure": "a calculated one from the Alexandria database"}, "ground_state": {"method": "r²SCAN", "program": "our DFT code", "energy_above_hull_meV_per_atom": 58, "magnetic_order": "ferromagnetic"}, "run_times": {"this_property": ["Our DFT code, r²SCAN single point with Bader charges (12 atoms, 720 k-points, spin-polarised): 1.8 min on 16 vCPUs (Intel Xeon)."]}}